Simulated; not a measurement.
{"material": "amorphous SiO₂/largely crystalline HfO₂ with an oxide layer of 75% Eu and 25% La", "family": "dipole layers between amorphous silica and largely crystalline hafnia", "design": {"dopant": "Eu", "codopant": "La", "share": 25}, "added_cations_1e14_per_cm2": {"Eu": 5.44, "La": 1.81}, "method": "Learned potentials made this structure. NEP89 quenched the two films, and PET-MAD relaxed them, and then, with every mass set to 25 u, melted the middle of the stack at 5000 K, held it at 3200 K for 4.5 ps, cooled it to 1400 K in 9 ps and then to 100 K, and relaxed it. r²SCAN in VASP at 420 eV (PAW, Γ point, dipole correction) then relaxed it for up to 12 steps, towards 0.12 eV/Å. Atoms tagged 0 stayed where the potentials put them, and those tagged 2 moved as one body. A threshold shift is the vacuum step of a blank, which is the same stack with a layer of HfO₂, less this stack's. The learned potential is poor for open 4f shells, so it melted Y in place of Eu, and only the DFT relaxation tells the two apart. There Eu is trivalent, with its 4f electrons held in the core, so their levels are left out of the gap. Our DFT code has no PAW file of Eu, Gd or Yb with 4f in the core, so VASP calculated these cells. The undoped ones are our DFT code's.", "check_against_measurements": "This method missed its check: for six elements, differences between mean shifts were 0.32 V off, where 0.25 was allowed and predicting no change gives 0.44. That supports a large change's direction, and not its size. The other quantities are unchecked. No measured shift was compared for Eu.", "limits": "There is no silicon channel, gate metal or fixed charge, and the layer was put at the interface by hand. The potentials have no explicit long-range electrostatics. PET-MAD's energies favour large dipoles more than r²SCAN's do, so it probably exaggerates differences between layers. The slab's free faces can set its gap. The melt's height is fixed by an assumed volume for each oxide, which the added thickness mostly repeats.", "note": "This is one small glass. Its step scatters from glass to glass by 0.6 to 1.2 V, depending on the layer, so only the mean of many is a prediction. A state's shares are of its weight inside VASP's PAW spheres, and another division would give other shares.", "zero_of_the_shifts": "The blank only adds HfO₂ to HfO₂, which should shift nothing, yet its vacuum step lies 0.26 ± 0.05 V from that of the stack with no layer, for an unknown cause. So the zero of these shifts is unsure by about that much, and those from the blank were mostly more negative than the measured ones.", "threshold_shift_of_all_cells_V": {"mean": -0.453, "standard_error": 0.068, "cells": 128, "mean_from_the_stack_with_no_layer": -0.188}, "r2SCAN": {"vacuum_step_hafnia_less_silica_eV": -1.068, "slab_gap_eV": 4.066, "highest_filled_state_shares": {"O": 0.87, "Si": 0.0, "Hf": 0.03, "Eu": 0.1, "La": 0.0}, "lowest_empty_state_shares": {"O": 0.14, "Si": 0.0, "Hf": 0.86, "Eu": 0.0, "La": 0.0}, "threshold_shift_V": -0.55, "largest_force_left_eV_per_angstrom": 0.171, "dopants": {"Eu": {"effective_coordination_number": 5.53, "oxygen_bond_angstrom": 2.305, "share_of_its_oxygens_on_Si": 0.68, "share_of_its_oxygens_on_Hf": 0.36}, "La": {"effective_coordination_number": 4.28, "oxygen_bond_angstrom": 2.352, "share_of_its_oxygens_on_Si": 0.2, "share_of_its_oxygens_on_Hf": 0.8}}, "Si_O_Si_bridges": 40, "oxygens_on_one_Si": 16, "O_O_bonds": 0}, "structure_from_the_learned_potentials": {"cell_angstrom": [10.5, 10.5, 29.0], "elements": "O O O O Si O Si O O O O O Si O O Si Si Si O Si Si O O O Si O Si O O Si O O O Si O O O O O Si Si O O Si O O O O O Si Si O O O O O O Si Si O Si O O O Si Si O O Si O O Si O O Hf Hf O O O O O O O O O Hf Hf O Hf O Hf Hf Hf Hf O O Hf O Hf O O O O O O O O Hf Hf O Hf Hf Hf O O O Hf O O O O O O Hf O Hf O O O O O O Hf Hf O O O Hf O O O O Hf Hf O O O O Eu Eu Eu Eu O Eu O La O O O O La O Eu O", "tags": "10110000110111101011100100001110110111110001000101110100000011100101001011211212112221121211122221221211121222221122222121121111121221211112221211111111111111111111", "positions_angstrom": [[2.432, 5.62, 10.112], [8.443, 6.073, 7.655], [5.109, 5.963, 10.152], [4.784, 1.114, 9.706], [9.724, 2.888, 8.136], [2.887, 0.908, 7.84], [4.263, 3.494, 6.808], [10.034, 6.24, 5.645], [9.374, 0.76, 11.868], [2.066, 10.079, 16.486], [4.219, 4.968, 6.142], [10.189, 6.498, 9.936], [3.444, 1.794, 9.113], [3.424, 8.066, 10.064], [0.781, 4.91, 11.804], [7.697, 0.242, 5.666], [0.78, 9.502, 15.546], [8.454, 5.959, 6.022], [6.274, 5.057, 12.329], [10.29, 3.848, 12.574], [5.144, 5.27, 13.522], [3.634, 6.554, 8.003], [2.22, 6.694, 5.839], [9.284, 3.291, 11.426], [1.938, 1.7, 6.754], [7.77, 4.581, 5.431], [6.352, 8.117, 5.925], [4.83, 7.526, 5.781], [7.746, 5.624, 10.129], [6.104, 0.607, 10.454], [7.174, 1.818, 10.623], [3.028, 2.708, 6.052], [8.92, 8.816, 8.857], [9.028, 5.646, 9.126], [8.655, 2.882, 6.949], [9.381, 1.817, 9.319], [5.842, 0.152, 12.013], [1.006, 2.773, 12.956], [2.598, 9.798, 11.885], [8.779, 1.878, 10.832], [7.491, 9.409, 8.309], [9.236, 10.458, 5.222], [0.541, 7.594, 7.74], [2.166, 8.68, 10.873], [6.641, 9.567, 5.193], [3.904, 3.24, 8.401], [10.012, 4.357, 8.771], [6.708, 9.878, 9.627], [6.643, 8.289, 7.508], [3.728, 6.546, 9.59], [6.487, 6.151, 11.094], [6.894, 1.947, 13.799], [7.672, 0.173, 7.3], [0.971, 9.273, 9.86], [0.144, 10.117, 7.507], [0.609, 8.67, 5.338], [5.844, 3.1, 6.637], [0.024, 8.908, 8.588], [0.727, 7.261, 6.139], [7.322, 1.73, 5.114], [1.005, 6.142, 10.807], [7.746, 5.637, 16.317], [1.391, 7.462, 11.629], [1.306, 0.767, 5.582], [0.179, 10.134, 5.877], [5.482, 1.297, 13.205], [0.671, 2.4, 7.555], [7.867, 9.095, 14.493], [3.73, 6.478, 6.406], [7.495, 7.1, 5.379], [2.393, 2.016, 10.326], [7.357, 3.101, 6.02], [4.852, 5.313, 20.269], [2.002, 3.5, 18.33], [7.362, 7.158, 23.458], [0.579, 3.812, 19.683], [9.976, 5.52, 20.191], [8.51, 1.908, 23.886], [4.879, 0.188, 17.993], [8.836, 3.659, 22.073], [7.381, 2.018, 19.429], [10.305, 8.879, 20.162], [3.26, 5.404, 23.884], [0.862, 3.655, 21.88], [0.823, 8.907, 23.839], [0.479, 0.211, 19.647], [8.451, 1.636, 17.66], [8.511, 8.906, 23.886], [6.076, 3.521, 19.724], [6.111, 3.66, 21.874], [3.254, 9.443, 17.943], [3.5, 5.088, 18.589], [0.784, 7.103, 19.71], [7.362, 3.658, 23.46], [3.266, 8.911, 23.883], [6.07, 8.909, 23.828], [4.702, 8.91, 22.353], [10.406, 1.033, 17.937], [9.954, 8.908, 22.364], [3.265, 1.908, 23.882], [4.777, 6.815, 18.29], [3.582, 3.658, 22.065], [2.363, 10.395, 19.328], [3.654, 5.13, 12.999], [9.82, 9.412, 16.274], [3.586, 7.158, 22.073], [9.305, 2.209, 15.674], [4.701, 1.91, 22.353], [7.365, 0.157, 23.46], [0.821, 1.909, 23.841], [9.953, 1.909, 22.365], [2.115, 3.656, 23.463], [6.103, 0.247, 19.662], [7.41, 0.507, 16.254], [8.834, 7.161, 22.068], [6.065, 5.409, 23.83], [2.115, 7.158, 23.464], [6.112, 7.156, 21.872], [0.864, 7.161, 21.879], [4.833, 3.679, 18.141], [3.585, 0.161, 22.066], [2.16, 7.738, 18.292], [0.569, 0.041, 14.271], [2.12, 0.158, 23.465], [7.733, 10.21, 18.536], [6.141, 7.02, 19.678], [7.27, 5.181, 19.445], [10.362, 1.996, 20.325], [4.956, 1.862, 20.283], [0.818, 5.412, 23.832], [7.616, 7.476, 18.335], [8.508, 5.411, 23.883], [4.699, 5.408, 22.355], [1.385, 6.507, 16.452], [6.069, 1.911, 23.827], [5.27, 8.894, 20.126], [2.001, 5.478, 19.905], [8.666, 5.563, 18.043], [5.951, 8.408, 16.178], [8.838, 0.158, 22.074], [0.864, 0.157, 21.884], [6.113, 0.157, 21.874], [7.744, 9.037, 16.714], [9.949, 5.411, 22.359], [6.573, 7.604, 11.723], [10.393, 6.658, 17.897], [4.356, 2.313, 12.698], [3.199, 5.676, 16.663], [5.558, 6.291, 16.266], [7.813, 3.854, 14.937], [2.88, 3.646, 11.814], [1.092, 0.726, 12.139], [4.997, 0.302, 14.399], [5.987, 8.726, 13.587], [1.266, 7.994, 15.18], [5.334, 1.834, 16.266], [0.593, 4.88, 15.865], [9.448, 4.455, 13.726], [5.254, 6.774, 14.151], [9.656, 3.714, 18.173], [0.904, 2.767, 16.287], [5.576, 4.355, 14.823], [8.739, 0.506, 14.309], [7.11, 2.999, 16.935]]}, "structure_after_r2SCAN": {"cell_angstrom": [10.5, 10.5, 29.0], "elements": "O O O O Si O Si O O O O O Si O O Si Si Si O Si Si O O O Si O Si O O Si O O O Si O O O O O Si Si O O Si O O O O O Si Si O O O O O O Si Si O Si O O O Si Si O O Si O O Si O O Hf Hf O O O O O O O O O Hf Hf O Hf O Hf Hf Hf Hf O O Hf O Hf O O O O O O O O Hf Hf O Hf Hf Hf O O O Hf O O O O O O Hf O Hf O O O O O O Hf Hf O O O Hf O O O O Hf Hf O O O O Eu Eu Eu Eu O Eu O La O O O O La O Eu O", "tags": "10110000110111101011100100001110110111110001000101110100000011100101001011211212112221121211122221221211121222221122222121121111121221211112221211111111111111111111", "positions_angstrom": [[2.368, 5.724, 10.015], [8.443, 6.073, 7.655], [5.063, 5.96, 10.168], [4.761, 1.066, 9.628], [9.724, 2.888, 8.136], [2.887, 0.908, 7.84], [4.263, 3.494, 6.808], [10.034, 6.24, 5.645], [9.267, 0.764, 11.794], [1.947, 10.254, 16.424], [4.219, 4.968, 6.142], [10.122, 6.584, 9.872], [3.434, 1.778, 9.093], [3.428, 8.118, 10.072], [0.685, 4.936, 11.591], [7.697, 0.242, 5.666], [0.618, 9.842, 15.496], [8.454, 5.959, 6.022], [6.214, 5.177, 12.383], [10.234, 3.95, 12.471], [4.951, 5.426, 13.445], [3.634, 6.554, 8.003], [2.22, 6.694, 5.839], [9.19, 3.302, 11.408], [1.938, 1.7, 6.754], [7.77, 4.581, 5.431], [6.352, 8.117, 5.925], [4.83, 7.526, 5.781], [7.709, 5.644, 10.14], [6.095, 0.644, 10.379], [7.129, 1.89, 10.456], [3.028, 2.708, 6.052], [8.919, 8.828, 8.849], [8.993, 5.646, 9.128], [8.655, 2.882, 6.949], [9.407, 1.813, 9.309], [5.836, 0.302, 11.953], [0.959, 2.912, 12.879], [2.589, 9.815, 11.928], [8.714, 1.899, 10.776], [7.491, 9.409, 8.309], [9.236, 10.458, 5.222], [0.541, 7.594, 7.74], [2.163, 8.717, 10.887], [6.641, 9.567, 5.193], [3.904, 3.24, 8.401], [10.012, 4.357, 8.771], [6.711, 9.881, 9.624], [6.643, 8.289, 7.508], [3.72, 6.606, 9.581], [6.45, 6.22, 11.095], [6.845, 2.222, 13.579], [7.672, 0.173, 7.3], [0.973, 9.298, 9.856], [0.144, 10.117, 7.507], [0.609, 8.67, 5.338], [5.844, 3.1, 6.637], [0.024, 8.908, 8.588], [0.727, 7.261, 6.139], [7.322, 1.73, 5.114], [0.946, 6.232, 10.72], [7.481, 5.991, 16.136], [1.359, 7.496, 11.603], [1.306, 0.767, 5.582], [0.179, 10.134, 5.877], [5.45, 1.566, 13.019], [0.671, 2.4, 7.555], [7.644, 9.329, 14.45], [3.73, 6.478, 6.406], [7.495, 7.1, 5.379], [2.341, 1.966, 10.262], [7.357, 3.101, 6.02], [4.455, 5.855, 20.008], [1.706, 3.931, 18.199], [6.982, 7.676, 23.194], [0.218, 4.264, 19.476], [9.574, 5.999, 19.946], [8.13, 2.427, 23.622], [4.568, 0.597, 17.8], [8.456, 4.178, 21.809], [7.008, 2.491, 19.234], [9.949, 9.385, 19.914], [2.88, 5.923, 23.62], [0.482, 4.174, 21.616], [0.443, 9.426, 23.575], [0.295, 0.634, 19.452], [8.196, 2.04, 17.522], [8.132, 9.425, 23.622], [5.722, 4.005, 19.467], [5.731, 4.179, 21.61], [3.165, 9.579, 17.89], [3.064, 5.583, 18.412], [0.372, 7.58, 19.458], [6.983, 4.176, 23.196], [2.886, 9.43, 23.619], [5.69, 9.428, 23.564], [4.322, 9.429, 22.089], [10.204, 1.472, 17.754], [9.574, 9.427, 22.1], [2.885, 2.427, 23.618], [4.295, 7.525, 18.107], [3.202, 4.176, 21.801], [2.116, 10.496, 19.222], [3.501, 5.331, 12.827], [9.603, 9.846, 16.146], [3.206, 7.677, 21.809], [9.072, 2.567, 15.551], [4.322, 2.428, 22.089], [6.985, 0.675, 23.196], [0.441, 2.428, 23.577], [9.573, 2.428, 22.101], [1.735, 4.175, 23.199], [5.758, 0.756, 19.446], [7.176, 0.872, 16.1], [8.455, 7.68, 21.804], [5.685, 5.927, 23.566], [1.735, 7.676, 23.2], [5.732, 7.675, 21.608], [0.484, 7.679, 21.615], [4.55, 4.341, 17.867], [3.205, 0.679, 21.802], [1.758, 8.006, 18.049], [0.5, 0.414, 14.24], [1.74, 0.676, 23.201], [7.401, 10.663, 18.401], [5.738, 7.52, 19.466], [6.861, 5.68, 19.232], [10.053, 2.439, 20.084], [4.567, 2.394, 20.014], [0.438, 5.931, 23.568], [7.198, 7.9, 18.114], [8.128, 5.929, 23.619], [4.319, 5.926, 22.091], [1.006, 6.889, 16.284], [5.689, 2.429, 23.563], [4.87, 9.397, 19.893], [1.571, 5.939, 19.72], [8.335, 5.954, 17.884], [5.637, 8.782, 15.986], [8.458, 0.676, 21.81], [0.484, 0.676, 21.62], [5.733, 0.676, 21.61], [7.429, 9.409, 16.566], [9.569, 5.93, 22.095], [6.496, 7.691, 11.667], [9.958, 7.13, 17.668], [4.414, 2.56, 12.338], [2.837, 6.084, 16.481], [5.26, 6.545, 16.211], [7.65, 4.21, 14.707], [2.829, 3.813, 11.543], [1.044, 0.814, 12.047], [4.824, 0.697, 14.238], [5.736, 8.952, 13.523], [0.936, 8.326, 14.977], [5.098, 2.186, 16.074], [0.224, 5.214, 15.82], [9.432, 4.699, 13.563], [5.068, 6.931, 14.057], [9.274, 4.123, 18.033], [0.67, 3.105, 16.098], [5.269, 4.501, 14.758], [8.627, 0.747, 14.205], [6.863, 3.377, 16.784]]}, "run_times": ["melt and quench of 2 cells with the learned potential PET-MAD, 64 runs (164 atoms): 1,841 to 7,386 s each on 4 vCPUs (AMD EPYC, Intel Xeon).", "r²SCAN relaxation in VASP, 128 runs (164 atoms): 1,684 to 7,032 s each on 16 vCPUs (AMD EPYC, Intel Xeon).", "HSE06 single point in VASP, 4 runs (164 atoms): 1,469 to 5,395 s each on 16 vCPUs (AMD EPYC, Intel Xeon)."]}